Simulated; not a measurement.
{"step": "MoO2(NH3)Br2* → MoO2(HBr)(NH2)Br*", "face": "β-Mo₂N(001)", "about": "Part of a network of reactions for the thermal atomic layer deposition of Mo2N on itself. The slab was cut from the crystal at rev-vdW-DF2's lattice (a = 4.244, c = 7.987 Å), and is 10.3 Å thick, with its lowest 67% of atoms held and Mo and N outermost. In rev-vdW-DF2 it had the lowest surface energy of 12 endings with the film's own formula, of 8 low-index faces that aren't polar, each in its smallest cell. In rev-vdW-DF2's tests of this slab with Cl, CO and an adatom, a finer k-mesh than the energies' moved an energy of adsorption by up to 0.03 eV (1.3%), a wider cell (where the site was the same) by 0.01 eV (0.4%), and more held layers by 0.01 eV (0.6%), where the percentages are of those energies' mean size. In rev-vdW-DF2 3.5% of the bulk crystal's phonon modes are imaginary, down to 125i cm⁻¹, so it may distort, though this slab didn't. By that functional's static energies this ending would take up more N wherever the film is stable, so a lone fragment here binds to a face that would probably be partly covered. Vibrations are taken on a rigid slab, so by the reduced mass the stretch of a bond to one of its N, other than H's, can be a quarter or more too low. The film is taken to be this form of the crystal, though it may grow in another, or be amorphous.", "method": "Plane-wave PAW DFT in our DFT code. rev-vdW-DF2 made the structures and vibrations, from starts that learned potentials proposed, and r²SCAN+rVV10, optB88-vdW and RPBE are single points on those structures. optB88-vdW is close kin to rev-vdW-DF2, so their agreement shows little, and RPBE has no dispersion, so it binds large fragments too weakly. A star marks what is adsorbed. Each fragment is alone in its cell on a clean face, where a film that grows is crowded and rough. Energies are electronic, with no zero-point energy unless they say so. The slab is Mo72N36, with its lowest 72 atoms held, in a cell of 1.08 nm² by 27.5 Å, with a dipole correction. Its k-mesh is 2×2 shifted for structures and 3×3 shifted for energies, which are extrapolated from a Gaussian smearing of 0.2 eV. Each energy had a search for lower electronic states. rev-vdW-DF2's also tested for a magnet, and the other methods have spin only where it found one. Reactants and products are each at their lowest found, and apart, from runs that aren't among those timed here.", "search": "The learned potential PET-MAD began 36 scans and 80 guesses with the bonds half made, and refined the lowest.", "known_errors": ["Against 9 binding energies of H, O and small molecules on Ru, Rh and Ir, derived from measurements, the mean absolute error was 0.33 eV (29% of the mean size) in rev-vdW-DF2, 0.49 (43%) in r²SCAN+rVV10, 0.33 (29%) in optB88-vdW and 0.29 (25%) in RPBE. In rev-vdW-DF2, all of them were too strong. RPBE's error is mostly that of NH₃ and two alkanes, which it binds too weakly or not at all. In rev-vdW-DF2, 7 differences between them of over 0.2 eV (0.61 on average) were 25% off, and 100% had the right sign. So rev-vdW-DF2 missed our pass mark (0.2 eV and 25%, with differences under 50% off and 85% right in sign). Trends between faces are barely tested. No measured case had a halogen, a precursor or a large ligand, or was on Mo or a compound.", "In all 26 whole reactions that were checked against tabulated enthalpies (of metal halides, carbonyls and RuO₄), all four methods put the way from the gaseous precursor to the film too far uphill, by a mean 1.6 to 1.9 eV a molecule (47% to 57% of the mean size). Their spread doesn't show this error, and how it's shared among the steps is unknown.", "A random 162 steps were searched again on PET-MAD alone, about three times as hard and from another seed. In rev-vdW-DF2 its top was over 0.1 eV lower (about 14% of a typical barrier) in 24, and that much higher in 11. Only 10 of the lower ones were converged saddles that lead to the products, and those were at most 0.5 eV lower.", "As a test of the program alone, VASP made r²SCAN+rVV10 single points on the same structures for 1099 steps of smaller fragments without spin. Its barriers differed from our DFT code's by a mean 0.004 eV (0.6% of their mean size), and by at most 0.03."], "outcome": "Its barrier is unknown, which doesn't show that the step is slow. The search with the potential found no path from these reactants to these products.", "reaction_energy_eV": {"rev-vdW-DF2": 1.36, "r²SCAN+rVV10": 1.49, "optB88-vdW": 1.36, "RPBE": 1.31, "range": "0.18 eV, 13% of their mean size (0.13 eV without RPBE)", "signs": "agree"}, "run_times": ["a search for a fragment's poses with the learned potential PET-MAD (117 atoms): 1,673 s on 16 vCPUs (Intel Xeon).", "a search for a step's saddles with the learned potential PET-MAD (117 atoms): 2,239 s on 16 vCPUs (AMD EPYC)."]}